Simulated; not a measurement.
{"formula": "Ta4Nb5Au", "space_group": "P4/mmm", "property": "orbital make-up of the electronic states", "method": {"name": "r²SCAN, with Löwdin's projections of the states", "program": "our DFT code", "known_error": "In our tests on 61 crystals, our DFT code and VASP agreed within 0.05 eV on a centre and 1 point on a share nine times in ten, but another choice of orbitals often changes a share by 10 to 60% of itself, and typically moves a centre by 0.1 eV, or by 0.3 for an early metal's d and 0.7 for a metal's p."}, "notes": ["Our DFT code projects the states on free atoms' orbitals, made orthogonal by Löwdin's method, and our own script averages over energy, so counts and shares are approximate.", "A shell's centre is the mean energy of the middle 80% of its filled states, over all its element's atoms, and its marks are the means around their 10% and 90% points. Its count includes its share of the bonds, so a formally empty shell has one too.", "Energies are from the Fermi level, and states are counted down to −12 eV, or −17 for Ta 5d and Nb 4d. A shell may have gaps between its marks, so its centre is a mean and needn't be a level. Weight in a distant band can pull a mark far out, and the centre too.", "Densities of states are of both spins, and are converged to about 5%, except beside narrow peaks and in dips. Those at the Fermi level are averaged over about 0.1 eV, so beside a steep edge they take in its tail.", "The rest of the states lies in shells that aren't named, such as most elements' outer s, or in no orbital, as between the atoms. Most metals' empty p shells aren't projected on, so their neighbours' counts and shares take in part of that weight.", "These states are calculated without spin–orbit coupling, which would split Au 5d and Ta 5d."], "values": {"filled_shells": {"Ta 5d": {"electrons_per_atom": 4.0, "centre_eV": -1.7, "lower_mark_eV": -3.5, "upper_mark_eV": -0.4}, "Nb 4d": {"electrons_per_atom": 4.3, "centre_eV": -1.81, "lower_mark_eV": -4.2, "upper_mark_eV": -0.3}, "Au 5d": {"electrons_per_atom": 9.5, "centre_eV": -5.46, "lower_mark_eV": -6.2, "upper_mark_eV": -3.5}}, "states_at_the_fermi_level_per_eV_per_atom": 1.06, "mean_states_per_eV_per_atom_in_ranges_from_the_fermi_level": {"−1.5 to 0 eV": 1.32, "−0.3 to 0 eV": 1.23, "0 to 0.3 eV": 1.01, "0 to 1.5 eV": 0.72}, "shares_at_the_fermi_level_percent": {"Nb 4d": 51, "Ta 5d": 32, "Au 5d": 2, "the rest": 16}, "states_at_the_fermi_level_per_eV_per_atom_of_its_element": {"Ta 5d": 0.85, "Nb 4d": 1.07, "Au 5d": 0.19}}, "structure": {"cell": {"a": 3.327, "c": 16.235}, "sites": [["Ta", "2g", 0, 0, 0.0998], ["Ta", "2g", 0, 0, 0.3026], ["Nb", "1c", 0.5, 0.5, 0], ["Nb", "2h", 0.5, 0.5, 0.204], ["Nb", "2h", 0.5, 0.5, 0.3981], ["Au", "1b", 0, 0, 0.5]], "relaxed_in": "r²SCAN", "starting_structure": "a calculated one from the Alexandria database"}, "ground_state": {"method": "r²SCAN", "program": "our DFT code", "energy_above_hull_meV_per_atom": 47, "magnetic_order": "none"}, "notes_on_the_results": {"notes": ["Within 1.5 eV of the Fermi level the density of states, per eV and atom and averaged over about 0.1 eV, is highest (1.42) at −1.15 eV. It stays above half of that from −2.12 to +0.53 eV, which reaches beyond those 1.5 eV. Within 1.5 eV of the Fermi level it is lowest (0.48) at the upper end of that range."]}, "run_times": {"this_property": ["Our DFT code, r²SCAN single point with density of states (10 atoms, 363 k-points, 1,600-point k-mesh for the density of states): 21 s on 16 vCPUs (AMD EPYC)."]}}